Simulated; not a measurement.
{"material": "amorphous Zr₆₈Hf₁₆Y₁₆ oxide", "nominal_atomic_percent": {"Hf": 5.48, "O": 65.75, "Y": 5.48, "Zr": 23.29}, "how_its_cells_were_made": "The learned potential PET-MAD-S 1.6 cooled 6 melts of about 99 atoms (starting temperature 3700 to 4200 K) at 82 to 250 K/ps, with its pressure corrected to DFT's, to 45% of their starting temperature, and then to 300 K in a few ps. VASP, in r²SCAN+rVV10 without spin, then relaxed each glass's atoms and volume at 0 K. Springs kept the hot anions from pairing. So fast a quench leaves more disorder than a real glass has, and the composition may really crystallise or unmix.", "cell": "Number 6 of 6. One cell's values scatter about the glass's.", "atoms_in_the_cell": {"Hf": 6, "O": 66, "Y": 4, "Zr": 24}, "structure": {"method": "A learned potential's quench, last relaxed in r²SCAN+rVV10 by our DFT code.", "cubic_cell_side_angstrom": 10.854, "positions_angstrom": {"Hf": [[0.47, 2.49, 4.9], [10.4, 6.26, 1.99], [6.54, 6.9, 6.04], [3.1, 1.11, 3.54], [4.13, 2.78, 9.59], [9.8, 9.73, 9.34]], "O": [[2.33, 6.08, 6.79], [7.15, 2.1, 3.6], [9.8, 2.83, 3.64], [3.11, 7.8, 4.81], [3.22, 3.74, 0.52], [3.15, 9.88, 9.97], [5.44, 9.11, 4.11], [5.91, 6.52, 4.18], [2.67, 4.29, 8.72], [2.56, 6.35, 10.17], [6.29, 10.59, 8.43], [1.64, 2.6, 3.14], [7.74, 2.01, 0.73], [4.2, 2.83, 3.27], [9.97, 9.65, 7.22], [10.69, 6.3, 7.46], [7.94, 10.1, 3.08], [9.99, 4.03, 6.15], [8.36, 7.91, 5.51], [2.43, 0.56, 1.57], [4.57, 0.66, 5.12], [0.28, 0.59, 9.12], [7.96, 5.89, 7.28], [5.98, 4.67, 1.99], [5.03, 1.4, 0.03], [0.67, 8.54, 9.08], [5.81, 9.68, 10.73], [5.34, 5.59, 7.07], [8.47, 3.91, 8.89], [5.54, 8.43, 6.75], [8.05, 5.15, 4.6], [10.74, 6.25, 10.75], [0.12, 9.81, 0.3], [6.2, 2.26, 8.85], [1.69, 4.19, 5.19], [0.53, 8.18, 2.39], [6.11, 7.41, 1.71], [7.09, 0.06, 5.82], [0.11, 2.89, 0.38], [2.39, 1.75, 9.85], [1.2, 5.09, 1.71], [10.22, 9.98, 4.06], [8.77, 7.56, 1.78], [3.27, 5.9, 3.2], [5.17, 4.56, 9.47], [4.09, 10.52, 7.4], [6.83, 2.93, 6.48], [10.74, 5.84, 3.98], [3.01, 9.92, 3.69], [8.98, 4.79, 1.95], [8.34, 9.82, 0.17], [0.52, 7.67, 5.42], [0.98, 2.38, 7.02], [1.95, 9.63, 6.37], [7.76, 5.96, 10.51], [8.64, 0.64, 9.01], [9.46, 1.46, 5.87], [3.93, 2.16, 7.67], [5.01, 0.5, 2.45], [3.56, 8.54, 1.45], [3.3, 7.97, 8.05], [8.74, 7.95, 9.27], [5.53, 7.36, 9.45], [1.47, 0.73, 4.81], [10.17, 0.8, 1.73], [0.07, 4.25, 8.99]], "Y": [[1.71, 8.19, 0.18], [5.86, 2.6, 1.82], [2.16, 0.71, 7.88], [9.78, 2.25, 8.08]], "Zr": [[7.24, 5.9, 2.63], [2.87, 4.06, 2.43], [1.17, 4.43, 7.29], [4.07, 9.46, 5.67], [4.83, 9.17, 8.83], [1.33, 7.93, 7.37], [6.68, 4.23, 8.11], [1.89, 6.15, 4.7], [8.25, 3.1, 5.0], [9.41, 2.69, 1.65], [8.94, 10.07, 5.66], [9.27, 5.86, 9.2], [0.91, 0.97, 0.23], [3.97, 6.05, 8.6], [4.52, 7.64, 3.02], [1.24, 9.4, 4.4], [7.21, 7.85, 10.8], [5.65, 1.17, 7.11], [1.41, 4.67, 10.52], [4.1, 10.42, 0.83], [9.6, 9.61, 2.0], [9.57, 6.21, 5.69], [7.03, 0.57, 10.18], [6.39, 0.09, 3.88]]}}, "density": {"method": "The volume that VASP's r²SCAN+rVV10 gave after the learned potential's quench.", "known_error": "It was 4% from the measured density (root mean square) in 45 oxide glasses and dense films.", "g_per_cm3": 6.07}, "thermal_conductivity": {"method": "Calculated by the harmonic theory of Allen and Feldman, in r²SCAN+rVV10 without spin, by our plane-wave PAW DFT code. That relaxed the cell's atoms again at its volume, to 0.003 eV/Å, and found its force constants by perturbation theory, at 500 eV and Γ. They were interpolated to 4×4×4 wavevectors, with the long-ranged forces of the Born charges. A mode's diffusivity sums its couplings to the others by the heat flux, and we gave that sum's delta function a Gaussian's standard deviation of 1.1 meV, which is four spacings of the lower half of the modes. The modes have Bose–Einstein statistics, and the structure is frozen at every temperature. Anharmonicity, the long free paths of sound waves, any electrons' heat and a film's interfaces are left out.", "known_error": "It usually reads low, and it failed its check on films. For about 55 bulk oxide glasses at room temperature, it gave a median 0.8 of the measured value, and 0.65 to 1.1 for eight in ten. About a quarter of those were measured as diffusivities, which we multiplied by our own heat capacities. For 19 oxide and nitride films the median was 0.8 too, but that range was 0.5 to 1.6, and it predicted the changes between one laboratory's films no better than assuming none. In–Zn and In–Ga–Zn oxides read 0.45 to 0.75, and no oxide of Hf or Zr could be checked. Other temperatures are nearly unchecked, and the cold values can be much lower still, as Si₃N₄'s was at 100 K.", "at_300_k_w_per_m_k": 0.975, "along_x_y_and_z_at_300_k_w_per_m_k": [0.998, 1.01, 0.916], "by_temperature_w_per_m_k": {"100 K": 0.476, "150 K": 0.672, "200 K": 0.811, "250 K": 0.908, "300 K": 0.975, "400 K": 1.06, "500 K": 1.1, "600 K": 1.13}}, "dielectric_response": {"method": "Perturbation theory in r²SCAN+rVV10 by our DFT code, on a shifted 2×2×2 mesh, with the ions' part from the harmonic modes at Γ. One soft mode can dominate that part in a cell.", "known_error": "These weren't themselves checked against measurements. In 356 oxide cells both constants were a median 2% above those of a method in VASP, whose static constant erred by about 25% against measured oxides. That one was 1.6 to 1.8 times too high for five of nine films with much La or Zr, and only 0.4 to 0.6 of the four highest measured constants, those of Nb₂O₅, SrTa₂O₆, LaLuO₃ and a bismuth borate.", "electronic_dielectric_constant": 4.49, "static_dielectric_constant": 24.8, "mean_born_charges_e": {"Hf": 4.99, "O": -2.55, "Y": 3.99, "Zr": 5.11}}, "notes_on_the_results": {"remarks": ["1 of the 6 melts showed Bragg peaks at first, and ended amorphous only when cooled again, faster."]}, "run_times": ["r²SCAN+rVV10 relaxation, perturbation theory with a field and Allen–Feldman sums in our DFT code (100 atoms): 517 s on 16 vCPUs (AMD EPYC)."]}